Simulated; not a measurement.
{"material": "amorphous C₃₆Si₂₉H₂₆N₉ at 1.934 g/cm³", "family": "covalent amorphous films", "design": {"base": "C", "second": "Si", "second_percent": 29, "third": "N", "third_percent": 9, "fourth": "H", "fourth_percent": 26, "packing": 77}, "nominal_atomic_percent": {"C": 36.0, "H": 26.0, "N": 9.0, "Si": 29.0}, "method": "One cell of this glass, which learned potentials quenched from the melt and DFT then relaxed. One cell's values scatter about the glass's. Springs hindered gas molecules from forming while it was hot, and where there is Si they also hinder any O from bonding to C or H. The density is an input. So fast a quench leaves far more dangling bonds than a real film has, and the composition may really crystallise or unmix. VASP then calculated the cells in r²SCAN+rVV10 at one k-point, without spin. A cell counts as relaxed if no force is over 0.15 eV/Å. A learned potential proposes how the ions follow a strain or a field, and directions in which it slides are pinned. That can leave one cell's modulus a fifth too high. The moduli are Voigt's averages, an upper bound. Neighbours are counted within 0.4 Å of the sum of their covalent radii but not across four-membered rings, and their means are over the atoms other than hydrogen. The mean bond length averages each kind of bond's median, and leaves out bonds to hydrogen. The formation energy is from the elements' crystals and molecules, whose runs had their own cutoff and k-meshes, with no correction. The electrons' responses are plain r²SCAN's. The spectrum is of independent electrons on a finer mesh, with the empty bands raised by HSE06's shift. The index is at 633 nm, from ε∞ in a finite field, with that spectrum's dispersion. A defect's absorption can pull a cell's index below √ε∞.", "check_against_measurements": {"summary": "Against measurements on deposited films, at their measured densities, this method's mean error, and its root-mean-square error in a change, were: Young's modulus 15% high and 31% (9 cases, and 4 with no value); index 31% high and 76% (10 cases, and 7 with no value); dielectric constant κ 4% low and 23% (13 cases, and 1 with no value). Over amorphous materials of all sorts, they were 1% high and 2% for 50 bond lengths, and 1% high and 13% for 53 coordination numbers. The index did no better than predicting no change. No formation energy or thermal conductivity was compared.", "properties": {"Young's modulus": {"bar": "missed, with an error in a change of 31%, against a bar of 22% and 143% for predicting no change", "least_change_taken_as_resolved": "37%"}, "dielectric constant κ": {"bar": "missed, with an error in a change of 23%, against a bar of 15% and 40% for predicting no change", "least_change_taken_as_resolved": "27%"}, "mean bond length": {"bar": "missed, with an error in a change of 2.7% among films, against a bar of 2% and 22% for predicting no change", "least_change_taken_as_resolved": "4%"}, "mean coordination number": {"bar": "missed, with an error in a change of 13% (15% among films), against a bar of 10% and 69% for predicting no change", "least_change_taken_as_resolved": "17%"}}, "failed": {"refractive index": "an error in a change of 76%, against a bar of 3.5% and 18% for predicting no change"}}, "atoms_in_the_cell": {"C": 43, "H": 31, "N": 11, "Si": 35}, "density_g_per_cm3": 1.934, "youngs_modulus_gpa": 111.262, "mean_coordination": 3.764, "mean_bond_length_angstrom": 1.856, "formation_energy_ev_per_atom": -0.005, "pressure_gpa": -3.748, "bulk_modulus_gpa": 64.957, "shear_modulus_gpa": 45.805, "hse06_gap_between_levels_at_gamma_ev": 0.523, "failures": ["It gave no response to a field. Its gap in r²SCAN is under 0.25 eV, which is too narrow for a finite field."], "structure_from_the_learned_potential": {"cubic_cell_side_angstrom": 11.31, "positions_angstrom": {"C": [[9.576, 1.322, 0.727], [2.843, 1.318, 0.651], [1.712, 4.808, 9.01], [10.879, 1.669, 11.217], [1.472, 3.329, 9.595], [3.999, 8.706, 0.573], [2.92, 10.05, 7.114], [3.149, 0.934, 2.137], [4.328, 9.89, 0.064], [6.113, 10.518, 2.748], [7.809, 11.308, 5.577], [1.555, 10.97, 10.144], [0.047, 8.997, 8.593], [6.06, 9.092, 9.037], [0.395, 10.904, 1.746], [0.042, 9.555, 0.946], [9.218, 0.06, 9.052], [9.901, 1.535, 3.997], [5.793, 3.677, 10.934], [3.696, 3.061, 4.251], [2.875, 5.045, 0.272], [1.535, 1.096, 4.362], [10.206, 5.226, 7.406], [2.352, 9.363, 3.577], [4.64, 2.513, 7.157], [5.802, 9.212, 5.771], [1.033, 0.383, 8.804], [0.045, 7.418, 8.786], [8.973, 10.127, 2.557], [6.971, 0.301, 6.924], [10.848, 10.772, 6.294], [8.55, 9.048, 7.145], [3.247, 1.806, 7.174], [4.492, 0.397, 4.947], [8.31, 2.381, 9.483], [0.353, 2.551, 6.718], [8.617, 9.404, 3.913], [10.045, 7.029, 1.653], [9.806, 2.818, 9.13], [0.546, 7.349, 10.329], [6.495, 7.796, 9.501], [4.617, 0.332, 9.424], [1.669, 6.272, 6.248]], "H": [[5.751, 8.122, 5.662], [0.631, 8.734, 1.379], [3.738, 5.324, 10.973], [1.896, 5.384, 5.654], [10.249, 2.506, 3.617], [4.739, 3.409, 10.994], [9.998, 5.62, 6.398], [5.039, 8.963, 8.647], [1.807, 8.551, 3.059], [8.236, 7.056, 6.662], [0.907, 3.3, 6.135], [4.713, 7.893, 0.682], [9.237, 6.447, 2.099], [3.135, 9.147, 7.698], [6.05, 6.943, 8.988], [9.11, 2.257, 1.071], [3.481, 4.063, 4.635], [8.718, 8.318, 3.82], [7.697, 3.254, 9.648], [1.131, 6.975, 5.61], [1.055, 4.096, 2.105], [3.04, 5.375, 1.297], [2.619, 6.745, 6.502], [2.989, 8.476, 0.912], [4.586, 3.531, 6.766], [5.97, 4.176, 9.984], [5.077, 2.54, 8.158], [6.885, 6.734, 1.663], [6.305, 2.719, 10.947], [10.949, 6.882, 2.249], [2.752, 4.908, 8.679]], "N": [[1.55, 3.246, 1.874], [8.827, 2.338, 6.651], [3.174, 8.981, 4.462], [7.038, 11.205, 11.262], [6.677, 2.408, 4.864], [9.008, 6.59, 10.184], [6.065, 4.106, 2.595], [8.65, 7.611, 7.397], [11.201, 4.915, 11.142], [6.857, 6.225, 0.78], [8.039, 8.712, 0.589]], "Si": [[3.107, 1.562, 5.308], [1.033, 0.667, 0.366], [1.417, 5.701, 10.603], [7.352, 10.198, 1.442], [4.094, 9.988, 5.541], [5.542, 2.818, 3.554], [7.593, 7.368, 10.893], [1.621, 2.104, 8.123], [9.604, 6.69, 8.512], [5.731, 10.499, 10.301], [8.309, 1.711, 5.075], [2.387, 2.357, 3.093], [9.224, 10.035, 5.602], [2.345, 3.171, 0.27], [3.658, 0.203, 7.999], [11.044, 3.358, 10.394], [4.912, 0.568, 2.996], [11.271, 1.137, 5.395], [3.345, 0.013, 10.703], [10.072, 3.334, 7.394], [10.675, 1.106, 9.399], [6.255, 4.668, 1.108], [10.004, 0.351, 2.373], [0.966, 10.273, 7.445], [6.875, 10.086, 4.362], [8.2, 1.313, 7.938], [8.366, 0.798, 10.627], [9.618, 8.836, 1.405], [9.847, 9.997, 8.072], [1.824, 11.112, 2.985], [0.643, 9.277, 10.41], [10.398, 6.443, 11.223], [5.739, 1.424, 6.001], [0.674, 5.87, 7.77], [6.786, 9.754, 7.308]]}}, "structure_relaxed_by_dft": {"cubic_cell_side_angstrom": 11.31, "positions_angstrom": {"C": [[9.58, 1.323, 0.738], [2.859, 1.32, 0.663], [1.717, 4.797, 9.014], [10.888, 1.669, 11.215], [1.47, 3.319, 9.611], [3.967, 8.681, 0.517], [2.919, 10.027, 7.103], [3.147, 0.917, 2.169], [4.35, 9.882, 0.079], [6.106, 10.531, 2.748], [7.827, 11.305, 5.572], [1.57, 10.96, 10.154], [0.04, 9.004, 8.598], [6.107, 9.089, 9.017], [0.397, 10.913, 1.766], [0.03, 9.577, 0.937], [9.218, 0.056, 9.07], [9.903, 1.547, 4.011], [5.828, 3.662, 10.974], [3.683, 3.065, 4.25], [2.896, 5.014, 0.284], [1.53, 1.083, 4.378], [10.205, 5.242, 7.396], [2.344, 9.341, 3.565], [4.649, 2.519, 7.169], [5.804, 9.217, 5.756], [1.065, 0.373, 8.792], [0.049, 7.418, 8.797], [8.968, 10.137, 2.571], [6.973, 0.324, 6.918], [10.837, 10.778, 6.322], [8.572, 9.034, 7.142], [3.242, 1.82, 7.182], [4.498, 0.402, 4.957], [8.311, 2.384, 9.48], [0.35, 2.562, 6.715], [8.599, 9.379, 3.914], [10.045, 7.045, 1.668], [9.815, 2.824, 9.109], [0.565, 7.363, 10.339], [6.505, 7.811, 9.475], [4.598, 0.289, 9.405], [1.666, 6.247, 6.235]], "H": [[5.77, 8.124, 5.647], [0.627, 8.745, 1.351], [3.763, 5.292, 10.985], [1.779, 5.37, 5.588], [10.26, 2.527, 3.643], [4.791, 3.346, 11.094], [10.017, 5.652, 6.387], [5.126, 8.99, 8.511], [1.802, 8.52, 3.046], [8.178, 7.045, 6.693], [0.923, 3.299, 6.124], [4.644, 7.825, 0.571], [9.237, 6.447, 2.104], [3.136, 9.105, 7.667], [6.004, 6.957, 9.003], [9.103, 2.263, 1.074], [3.482, 4.061, 4.661], [8.683, 8.291, 3.794], [7.711, 3.27, 9.636], [1.176, 7.034, 5.651], [1.015, 4.069, 2.1], [3.054, 5.344, 1.314], [2.671, 6.613, 6.47], [2.95, 8.473, 0.859], [4.595, 3.551, 6.806], [5.937, 4.148, 10.002], [5.089, 2.516, 8.174], [6.778, 6.803, 1.652], [6.397, 2.733, 10.997], [10.956, 6.896, 2.262], [2.756, 4.894, 8.662]], "N": [[1.524, 3.221, 1.872], [8.818, 2.354, 6.646], [3.183, 8.974, 4.45], [7.035, 11.213, 11.263], [6.677, 2.409, 4.854], [9.009, 6.614, 10.198], [6.069, 4.131, 2.611], [8.605, 7.606, 7.423], [11.191, 4.927, 11.121], [6.807, 6.271, 0.778], [8.044, 8.734, 0.588]], "Si": [[3.111, 1.563, 5.315], [1.036, 0.67, 0.377], [1.437, 5.696, 10.613], [7.345, 10.216, 1.455], [4.093, 9.986, 5.528], [5.529, 2.82, 3.537], [7.609, 7.378, 10.921], [1.618, 2.125, 8.123], [9.6, 6.689, 8.524], [5.742, 10.506, 10.295], [8.306, 1.723, 5.069], [2.366, 2.346, 3.108], [9.242, 10.017, 5.584], [2.353, 3.151, 0.276], [3.568, 0.195, 8.016], [11.037, 3.354, 10.395], [4.901, 0.582, 3.009], [11.269, 1.148, 5.411], [3.35, 0.014, 10.73], [10.067, 3.354, 7.368], [10.689, 1.104, 9.386], [6.254, 4.692, 1.126], [10.016, 0.365, 2.396], [0.982, 10.259, 7.448], [6.872, 10.098, 4.357], [8.197, 1.322, 7.936], [8.376, 0.807, 10.638], [9.618, 8.854, 1.413], [9.861, 10.017, 8.063], [1.827, 11.094, 3.002], [0.65, 9.29, 10.413], [10.415, 6.467, 11.234], [5.739, 1.433, 5.997], [0.683, 5.867, 7.777], [6.824, 9.798, 7.23]]}}, "run_times": ["melt and quenches on learned NEPs in LAMMPS, and an anneal on PET-MAD-S 1.6, 6 runs (120 to 125 atoms): 3,847 to 4,624 s each on 4 vCPUs (Intel Xeon).", "r²SCAN+rVV10 relaxation in VASP, 6 runs (120 to 125 atoms): 338 to 1,102 s each on 16 vCPUs (AMD EPYC, Intel Xeon).", "r²SCAN response to a field in VASP, 2 runs (120 to 121 atoms): 1,361 to 1,588 s each on 16 vCPUs (AMD EPYC).", "r²SCAN response to a field in VASP (again, by damped steps, as the Born charges had missed their sum rule), 2 runs (120 to 121 atoms): 1,762 to 10,618 s each on 16 vCPUs (AMD EPYC, Intel Xeon).", "r²SCAN+rVV10 force constants in VASP, 2 runs (120 to 121 atoms): 735 to 749 s each on 16 vCPUs (AMD EPYC, Intel Xeon).", "r²SCAN+rVV10 elastic constants in VASP, 6 runs (120 to 125 atoms): 908 to 1,532 s each on 16 vCPUs (AMD EPYC, Intel Xeon).", "HSE06 levels in VASP, 4 runs (120 to 125 atoms): 110 to 1,088 s each on 16 vCPUs (AMD EPYC, Intel Xeon).", "r²SCAN optical spectrum in VASP, 4 runs (120 to 125 atoms): 469 to 959 s each on 16 vCPUs (AMD EPYC).", "r²SCAN response to a field in VASP, with no result, 2 runs: 86 to 92 s each on 16 vCPUs (AMD EPYC)."]}